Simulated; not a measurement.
{"formula": "Ba2ScO3Br", "space_group": "P4/nmm", "property": "band gap under pressure", "method": {"name": "r²SCAN, from cells of slightly less and more volume with the shape and atoms relaxed, at 0 K", "program": "dft", "known_error": "In our tests of r²SCAN on nine mostly stiff crystals without moments, the gap's dE/d ln V was on average 1.0 eV from the measured one and its dE/dP 7 meV per GPa, though a soft crystal's error per GPa can be many times that."}, "notes": ["The remaining notes are on the crystal's structure and ground state.", "The gap in r²SCAN is typically 20 to 30% too narrow, by our tests."], "caution": "Some of these results are doubtful; see the notes after them.", "values": {"gap_slope_with_pressure_meV_per_GPa": null, "gap_slope_with_log_volume_eV": null, "least_direct_gap_slope_with_log_volume_eV": null, "hydrostatic_bulk_modulus_GPa": 46.6}, "structure": {"origin_choice": 2, "cell": {"a": 4.219, "c": 15.51}, "sites": [["Ba", "2c", 0.25, 0.25, 0.0923], ["Ba", "2c", 0.25, 0.25, 0.3342], ["Sc", "2c", 0.25, 0.25, 0.7966], ["O", "2c", 0.25, 0.25, 0.923], ["O", "4f", 0.75, 0.25, 0.2232], ["Br", "2c", 0.25, 0.25, 0.5796]], "relaxed_in": "r²SCAN", "starting_structure": "a guess, made by putting other elements into another crystal's structure, and relaxing or resizing it with learned potentials"}, "ground_state": {"method": "r²SCAN", "program": "dft", "energy_above_hull_meV_per_atom": 0, "band_gap_eV": 4.01, "magnetic_order": "none"}, "notes_on_the_results": {"notes": ["With 2% less and more volume (steps of 0.02 in ln V), and the shape and atoms relaxed, the pressure changes by +1.12 and −0.75 GPa, which is a bulk modulus of 46.6 GPa. Each 1% of volume changes a by 0.13% and c by 0.75%.", "The r²SCAN gap changes by +6 meV when squeezed and by +10 meV when stretched. Those make no single slope. The squeezed side alone gives a dE/d ln V of −0.32 eV and the stretched side 0.52, and neither counts as a result.", "The least direct gap changes by −9 meV when squeezed and by +18 meV when stretched. Those make no single slope. The squeezed side alone gives a dE/d ln V of 0.46 eV and the stretched side 0.90, and neither counts as a result."]}, "run_times": {"this_property": ["r²SCAN relaxation in a fixed cell, 7 runs (14 atoms, 243 k-points): from 4 s (1 step) to 43 s (5 steps) on 16 vCPUs, summing to 95 s.", "r²SCAN single point with band energies, 3 runs (14 atoms, 32 k-points, bands at 28 k-points): 7 to 22 s each on 4 vCPUs, summing to 36 s.", "Together these used 28 vCPU-minutes."]}}